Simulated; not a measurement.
{"series": "Films of Co(0001) between two crystals of Cu(111)", "what_changes": "the film's thickness", "about": "These values are gathered from the members' own records, and the series may have further members that aren't given here. A pair of members is compared in the methods that have both. The methods disagree on it if two put it in opposite orders, each by more than any stated margin, and it's otherwise too close to tell if one is within that margin. Signs are counted likewise. A percentage is null where the mean size is within the margin. Agreement between methods doesn't show that they're right.", "quantities": [{"quantity": "the specific resistance at 300 K, in fΩ m²", "methods_and_checks": ["Landauer transmission at zero bias between perfect leads, by plane-wave DFT, with every method on one structure. The value is 1/G − (1/G₁ + 1/G₂)/2, where G₁ and G₂ are the ballistic conductances of the two leads alone. This method missed its lab check. On sharp joins of 27 pairs of elemental metals, the main method differed from the resistances measured in cold, mostly sputtered multilayers by a factor of 1.8 on average, with 16 too high, and several off by over threefold. A magnet counted by a quarter of the sum of its two spins' resistances. Without the 4 pairs that mix most in those samples the mean factor was 1.6. Where two pairs' measurements differ by over 75%, it ordered them rightly 83% of the time. Through a layer of h-BN it was many orders of magnitude under the one measurement, whose transferred sheet may not have been in clean contact. We found no usable measurement for a conducting liner, a residue or a compound's join."], "members": [{"member": "1 atomic plane of Co(0001)"}, {"member": "2 atomic planes of Co(0001)"}, {"member": "4 atomic planes of Co(0001)"}, {"member": "7 atomic planes of Co(0001)"}]}, {"quantity": "the work of adhesion (the least, where several interfaces were parted), in J/m²", "methods_and_checks": ["Plane-wave DFT, at 0 K, with the other methods as single points. Works of adhesion missed our lab check, on 12 similar pairs, nearly all with Cu. Clean cells at 0 K differed from the measurements, most of which were made hot, by 99% of their size on average (10 too high)."], "members": [{"member": "1 atomic plane of Co(0001)"}, {"member": "2 atomic planes of Co(0001)"}, {"member": "4 atomic planes of Co(0001)"}, {"member": "7 atomic planes of Co(0001)"}]}]}